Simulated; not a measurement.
{"title": "On AgCl(100), one Ag atom takes 1 TMEDA", "sort": "ligand addition", "process": "A model of a step in thermal atomic layer etching. Materials and reagents are varied systematically, so this pair needn't be a known or workable etch.", "surface": "AgCl(100). The reacting atom is one of the top Ag atoms, chosen for its low coordination. It starts with 4 Cl as neighbours, of which no Cl is terminal.", "notation": "Each energy is that of its equation's right side less the left, so it's negative where energy is released. What isn't in square brackets is a gas. TMEDA is tetramethylethylenediamine.", "series": [{"series": "On chlorides, heavier halides and chlorinated surfaces, a metal atom takes 1 TMEDA", "what_changes": "the surface", "here": "AgCl(100)"}, {"series": "On AgCl(100), one Ag atom takes 1 of a neutral base", "what_changes": "the ligand", "here": "TMEDA"}], "method": {"slab": "The slab was cut from the crystal, at r²SCAN+rVV10's lattice, as a stoichiometric and nonpolar one whose ending the learned potential PET-MAD chose. Both its sides were relaxed in r²SCAN+rVV10 before its lowest atoms were held. As it relaxed, its top layer sheared, which made the Ag–Cl bonds there very uneven. For this record DFT relaxed all but the 24 held atoms of the slab's 96 (Ag₄₈Cl₄₈), in a periodic cell of 14.02 by 14.02 Å at 67° (1.81 nm²) that is 27.5 Å high.", "dft": "Plane-wave PAW DFT in our DFT code, with a cutoff of 570 eV (around which the plane waves fade out), the Γ point alone, Gaussian smearing of 0.02 eV and a dipole correction. Each gas is one molecule in a box, at the same cutoff. Structures were converged on r²SCAN+rVV10's own forces, to 0.03 eV/Å unless a doubt says otherwise, by our optimiser, in which a learned potential only chooses the next point. Each energy is then a single point with a search for lower electronic states, magnetic ones included. The values in HSE06-D3(BJ), rev-vdW-DF2, RPBE and ωB97M-V are such single points on r²SCAN+rVV10's structures, and not those methods' own minima or saddles. RPBE has no dispersion term, so can put a state that dispersion binds, as it does a large adsorbed molecule, far too high.", "search": "Each changed surface was searched with the potential PET-MAD-S 1.6, learned from r²SCAN without spin, with D3(BJ) added, in 144 to 528 relaxations from random starts, short hot dynamics, ligands placed anew and hops of anions. Only forms in which every ligand is whole and bonded to the reacting atom, and no other metal atom has moved by over 1.6 Å, were counted. Those counts include a deeper search, from new starts and with more moves of anions, for the surface without its Ag atom and 1 Cl. The vacancy was also searched without the limit on moves, which gained 0.1 eV at most. Molecules' shapes and spins were searched with the learned potential OrbMol-v2. DFT relaxed the lowest one or few of each, and its own lowest is given. A lower form may exist.", "crystal": "The bulk crystal is AgCl in the space group Fm-3m, relaxed in r²SCAN+rVV10, with a 7×7×7 mesh of k-points."}, "known_errors": ["This sort of step hasn't been checked against measurements on surfaces.", "A search with twice the effort and another seed led DFT to a form of one of the changed surfaces over 0.1 eV lower in 11 of 46 repeated cases (by up to 1.33 eV). Those repeats were made without any deeper search. On halides, slabs with 1.5 to 2.1 times the atoms changed 12 cases' energies by 0.076 eV on average (2.1% of their mean size), and by at most 0.22. VASP, on the same structures and where it found the same total moments, changed 26 cases' energies by 0.035 eV on average (1.3% of their mean size), and by at most 0.18. A finer k-mesh changed 24 cases' energies by 0.007 eV on average (0.2% of their mean size), and by at most 0.08.", "With two or more ligands on the atom, one search alone can miss a far lower form. ", "Molecules and crystals passed our check of the changes between like cases, against measured or tabulated enthalpies, which include the vibrations that these energies lack. r²SCAN+rVV10's mean errors, with their shares of the enthalpies' mean size, were 0.17 eV (5%) for 19 sublimations of halides, 0.10 eV (9%) for 13 gaseous dimers and adducts, 0.31 eV (33%) for 9 gas reactions that each exchange two to four F for Cl (half of it from InF₃ alone) and 0.33 eV (35%) for 4 reactions that form gaseous acetylacetonates. In the first two groups its values mostly lie above the enthalpies. On r²SCAN+rVV10's structures the four shares were 4, 8, 50 and 52% in HSE06-D3(BJ); 11, 10, 39 and 46% in rev-vdW-DF2; 43, 42, 41 and 53% in RPBE; 4, 5, 35 and 24% in ωB97M-V.", "Energies are electronic ones, extrapolated to no smearing, with no zero-point, thermal or entropy terms and no spin–orbit coupling. They hold for this slab and coverage, and the slab's size wasn't varied for this case.", "These are differences between minima. No barrier was calculated, nor any decomposition of the ligands, and each gas is the one written molecule, though some would condense or form larger ones."], "doubts": ["Some of these results are doubtful; see the notes after them."], "values": [{"quantity": "energy to take up the last ligand", "definition": "[the starting surface] + TMEDA → [the surface with 1 TMEDA on its Ag atom]", "eV": {"r²SCAN+rVV10": -1.38, "HSE06-D3(BJ)": -1.33, "rev-vdW-DF2": -1.18, "RPBE": 0.37, "ωB97M-V": -1.42}, "agreement": "The 4 methods with dispersion agree on the sign, and span 0.24 eV, or 17% of r²SCAN+rVV10's value. RPBE, without dispersion, has the opposite sign to r²SCAN+rVV10."}, {"quantity": "energy for the atom to leave with its ligands", "definition": "[the surface with 1 TMEDA on its Ag atom] → [the surface without its Ag atom and 1 Cl] + AgCl(TMEDA)", "eV": {"r²SCAN+rVV10": 2.68, "HSE06-D3(BJ)": 2.68, "rev-vdW-DF2": 1.99, "RPBE": -0.44, "ωB97M-V": 3.0}, "agreement": "The 4 methods with dispersion agree on the sign, and span 1.01 eV, or 38% of r²SCAN+rVV10's value. RPBE, without dispersion, has the opposite sign to r²SCAN+rVV10."}, {"quantity": "energy for the atom to leave as its plain halide", "definition": "[the starting surface] → [the surface without its Ag atom and 1 Cl] + AgCl", "eV": {"r²SCAN+rVV10": 3.09, "HSE06-D3(BJ)": 2.92, "rev-vdW-DF2": 2.4, "RPBE": 0.99, "ωB97M-V": 3.15}, "agreement": "The 4 methods with dispersion agree on the sign, and span 0.75 eV, or 24% of r²SCAN+rVV10's value. RPBE, without dispersion, has the same sign as r²SCAN+rVV10."}, {"quantity": "energy of the whole removal from this site", "definition": "[the starting surface] + TMEDA → [the surface without its Ag atom and 1 Cl] + AgCl(TMEDA)", "eV": {"r²SCAN+rVV10": 1.3, "HSE06-D3(BJ)": 1.34, "rev-vdW-DF2": 0.81, "RPBE": -0.07, "ωB97M-V": 1.58}, "agreement": "The 4 methods with dispersion agree on the sign, and span 0.77 eV, or 59% of r²SCAN+rVV10's value. RPBE, without dispersion, has the opposite sign to r²SCAN+rVV10."}, {"quantity": "energy of the whole removal from the bulk crystal", "definition": "[one Ag atom's share of the bulk crystal] + TMEDA → AgCl(TMEDA)", "eV": {"r²SCAN+rVV10": 0.74, "HSE06-D3(BJ)": 0.87, "rev-vdW-DF2": 0.47, "RPBE": 0.0, "ωB97M-V": 0.8}, "agreement": "The 4 methods with dispersion agree on the sign, and span 0.40 eV, or 54% of r²SCAN+rVV10's value."}], "states": {"about": "All of these are r²SCAN+rVV10's, unless a key names another method. An atom's number is its place in the cell, and a bonded neighbour is any atom within about 1.3 times the sum of the covalent radii. A slab's gap and edges are those of the whole thin slab at its k-points, surface states and underside included, so they aren't the material's own. Where a molecule has no bound empty level, its LUMO is a state of its box. The dipole is the whole cell's, and is positive where its positive end is on top. Numbers differ from state to state. Positions are those of the reacting atom, its ligands and their bonded neighbours, or of the atoms around a vacancy, with the vacuum along +z.", "each": [{"state": "the starting surface", "formula": "Ag₄₈Cl₄₈", "bonded_neighbours_Å": {"Ag46": "Cl79 2.55, Cl84 2.58, Cl71 2.71, Cl83 2.85"}, "bonds_that_tie_it_to_the_surface_Å": {"Ag46": [2.55, 2.58, 2.71, 2.85]}, "bader_charges_e": {"Ag46": 0.59}, "gap_eV": {"r²SCAN+rVV10": 1.77, "HSE06-D3(BJ)": 2.72}, "band_edges_from_the_vacuum_eV": {"r²SCAN+rVV10": {"highest_filled": -6.19, "lowest_empty": -4.42}, "HSE06-D3(BJ)": {"highest_filled": -6.84, "lowest_empty": -4.13}}, "dipole_e_Å": -0.01, "positions_Å": "Ag46 6.80 3.59 14.07; Cl71 6.50 4.35 11.48; Cl79 9.25 3.05 14.49; Cl83 6.01 0.88 14.49; Cl84 4.42 4.50 14.48"}, {"state": "the surface with 1 TMEDA on its Ag atom", "formula": "Ag₄₈C₆H₁₆N₂Cl₄₈", "other_starts_relaxed_by_dft_lie_higher_by_eV": [0.0, 0.01, 0.16], "bonded_neighbours_Å": {"Ag46": "N102 2.33, Cl71 2.58, Cl84 2.86"}, "bonds_that_tie_it_to_the_surface_Å": {"Ag46": [2.58, 2.86]}, "ligands'_bonds_to_metal_atoms_Å": ["TMEDA: N97–Ag45 2.40, N102–Ag46 2.33"], "rise_from_its_starting_place_Å": 0.49, "bader_charges_e": {"Ag46": 0.59, "N97": -1.01, "N102": -1.0, "sum over the ligands": 0.22}, "gap_eV": {"r²SCAN+rVV10": 1.72, "HSE06-D3(BJ)": 2.66}, "band_edges_from_the_vacuum_eV": {"r²SCAN+rVV10": {"highest_filled": -5.21, "lowest_empty": -3.49}, "HSE06-D3(BJ)": {"highest_filled": -5.87, "lowest_empty": -3.21}}, "dipole_e_Å": 0.88, "positions_Å": "Ag45 5.15 6.94 14.43; Ag46 6.52 4.04 14.56; Cl71 6.53 4.30 11.99; Cl84 3.70 4.53 14.46; N97 5.01 7.13 16.81; C98 3.66 7.67 17.02; C99 5.98 8.06 17.40; C100 5.05 5.81 17.48; C101 6.42 5.14 17.54; N102 6.50 3.82 16.88; C103 7.80 3.23 17.22; C104 5.45 2.90 17.37; H105 3.56 8.62 16.51; H106 2.92 6.98 16.62; H107 3.46 7.82 18.10; H108 5.84 8.13 18.49; H109 7.00 7.75 17.18; H110 5.82 9.05 16.96; H111 4.68 5.95 18.51; H112 4.33 5.18 16.96; H113 7.18 5.76 17.07; H114 6.71 5.01 18.59; H115 7.92 2.28 16.71; H116 7.88 3.07 18.31; H117 8.60 3.90 16.90; H118 4.47 3.21 17.02; H119 5.46 2.87 18.47; H120 5.65 1.91 16.97"}, {"state": "TMEDA", "formula": "C₆H₁₆N₂", "bader_charges_e": {"N6": -1.03}}, {"state": "the surface without its Ag atom and 1 Cl", "formula": "Ag₄₇Cl₄₇", "other_starts_relaxed_by_dft_lie_higher_by_eV": [0.01, 0.16], "bonded_neighbours_Å": {"Cl69": "Ag24 2.60, Ag30 2.71, Ag34 2.71, Ag33 2.76, Ag32 2.86", "Cl82": "Ag39 2.48, Ag46 2.49, Ag34 2.65", "Ag34": "Cl82 2.65, Cl69 2.71, Cl58 2.76, Cl66 2.82, Cl67 2.84, Cl52 2.86", "Cl81": "Ag45 2.51, Ag33 2.61, Ag38 2.66", "Ag24": "Cl69 2.60, Cl77 2.65, Cl54 2.75, Cl60 2.76, Cl58 2.77", "Ag41": "Cl79 2.47, Cl74 2.50, Cl54 2.70", "Ag33": "Cl81 2.61, Cl68 2.69, Cl69 2.76, Cl66 2.79, Cl62 2.82", "Ag46": "Cl82 2.49, Cl72 2.54, Cl66 2.76"}, "gap_eV": {"r²SCAN+rVV10": 1.71, "HSE06-D3(BJ)": 2.66}, "dipole_e_Å": -0.06, "positions_Å": "Ag24 9.19 3.85 11.72; Ag33 3.93 4.81 11.72; Ag34 5.93 1.69 11.89; Ag41 9.21 6.26 14.03; Ag46 3.26 1.93 14.31; Cl69 6.64 4.30 11.65; Cl81 3.79 4.83 14.33; Cl82 5.59 1.06 14.45"}, {"state": "AgCl(TMEDA)", "formula": "AgC₆H₁₆N₂Cl", "bonded_neighbours_Å": {"Ag1": "N3 2.23, Cl2 2.30"}, "bader_charges_e": {"Ag1": 0.47, "Cl2": -0.65, "N3": -1.01, "N8": -1.05}, "homo_lumo_gap_eV": {"r²SCAN+rVV10": 4.06, "HSE06-D3(BJ)": 4.64}, "positions_Å": "Ag1 7.56 10.39 8.54; Cl2 6.40 12.37 8.58; N3 8.52 8.39 8.34; C4 7.93 7.48 9.33; C5 8.29 7.85 6.99; C6 9.98 8.53 8.56; C7 10.34 9.29 9.83; N8 9.79 10.63 9.84; C9 9.61 11.17 11.18; C10 10.55 11.56 9.01; H11 6.86 7.37 9.12; H12 8.40 6.49 9.29; H13 8.03 7.89 10.33; H14 7.21 7.75 6.82; H15 8.75 6.86 6.87; H16 8.70 8.53 6.25; H17 10.38 9.04 7.69; H18 10.44 7.53 8.59; H19 11.44 9.29 9.92; H20 9.95 8.76 10.70; H21 9.10 12.12 11.11; H22 8.99 10.49 11.76; H23 10.57 11.31 11.70; H24 11.56 11.74 9.42; H25 10.65 11.18 8.00; H26 10.02 12.51 8.96"}, {"state": "AgCl", "formula": "AgCl", "bonded_neighbours_Å": {"Ag1": "Cl2 2.28"}, "bader_charges_e": {"Ag1": 0.55, "Cl2": -0.55}}]}, "notes_on_the_results": {"doubts": ["As it relaxed in r²SCAN+rVV10, the slab sheared. Every Ag now has another at about 3.1 Å, against 3.9 in the crystal, so this may not be the real face."]}, "run_times": ["r²SCAN+rVV10 relaxation in our DFT code, with the learned potential PET-MAD choosing the steps, 11 runs (94 to 120 atoms): 35 to 312 s each on 16 vCPUs (AMD EPYC, Intel Xeon).", "r²SCAN+rVV10 single point in our DFT code, with a search for lower electronic states, 11 runs (94 to 120 atoms): 94 to 577 s each on 16 vCPUs (AMD EPYC, Intel Xeon).", "search for low forms with the learned potential PET-MAD and D3(BJ), 5 runs (94 to 120 atoms): 965 to 2,705 s each on 16 vCPUs (AMD EPYC, Intel Xeon).", "search for low forms with the learned potential PET-MAD and D3(BJ) (96 atoms): 1,474 s on 32 vCPUs (AMD EPYC).", "rev-vdW-DF2 single point in our DFT code, with a search for lower electronic states, 4 runs (94 to 120 atoms): 47 to 124 s each on 16 vCPUs (AMD EPYC, Intel Xeon 6975P-C).", "RPBE single point in our DFT code, with a search for lower electronic states, 4 runs (94 to 120 atoms): 36 to 126 s each on 16 vCPUs (AMD EPYC, AMD EPYC 9755).", "HSE06-D3(BJ) single point in our DFT code, with a search for lower electronic states, 3 runs (94 to 96 atoms): 20 to 24 s each on one H200.", "ωB97M-V single point in our DFT code, with a search for lower electronic states, 3 runs (94 to 96 atoms): 50 to 63 s each on one H200.", "HSE06-D3(BJ) single point in our DFT code, with a search for lower electronic states (120 atoms): 1,063 s on 16 vCPUs (AMD EPYC 9755).", "a run of our DFT code that needed more memory (120 atoms): 1,930 s on 16 vCPUs (Intel Xeon).", "ωB97M-V single point in our DFT code, with a search for lower electronic states (120 atoms): 117 s on one H100.", "search for a molecule's low forms with the learned potential OrbMol-v2, 3 runs (2 to 26 atoms): 11 to 66 s each on 8 vCPUs (AMD EPYC, Intel Xeon).", "r²SCAN+rVV10 relaxation of a molecule in our DFT code, with the learned potential OrbMol-v2 choosing the steps, 3 runs (2 to 26 atoms): 13 to 67 s each on 16 vCPUs (AMD EPYC, Intel Xeon).", "r²SCAN+rVV10 single point of a molecule in our DFT code, with a search for lower electronic states, 2 runs (2 to 24 atoms): 40 to 62 s each on 8 vCPUs (AMD EPYC).", "rev-vdW-DF2 single point of a molecule in our DFT code, with a search for lower electronic states, 2 runs (2 to 24 atoms): 26 to 32 s each on 8 vCPUs (AMD EPYC).", "RPBE single point of a molecule in our DFT code, with a search for lower electronic states, 2 runs (2 to 24 atoms): 12 to 18 s each on 8 vCPUs (AMD EPYC).", "HSE06-D3(BJ) single point of a molecule in our DFT code, with a search for lower electronic states (24 atoms): 14 s on one H200.", "ωB97M-V single point of a molecule in our DFT code, with a search for lower electronic states (24 atoms): 26 s on one H200.", "r²SCAN+rVV10 single point of a molecule in our DFT code, with a search for lower electronic states (26 atoms): 113 s on 16 vCPUs (AMD EPYC 9755).", "rev-vdW-DF2 single point of a molecule in our DFT code, with a search for lower electronic states (26 atoms): 65 s on 16 vCPUs (Intel Xeon).", "RPBE single point of a molecule in our DFT code, with a search for lower electronic states (26 atoms): 46 s on 16 vCPUs (Intel Xeon).", "HSE06-D3(BJ) single point of a molecule in our DFT code, with a search for lower electronic states (26 atoms): 120 s on 16 vCPUs (Intel Xeon).", "ωB97M-V single point of a molecule in our DFT code, with a search for lower electronic states (26 atoms): 385 s on 16 vCPUs (AMD EPYC 9755).", "HSE06-D3(BJ) single point of a molecule in our DFT code, with a search for lower electronic states (2 atoms): 25 s on 8 vCPUs (AMD EPYC).", "ωB97M-V single point of a molecule in our DFT code, with a search for lower electronic states (2 atoms): 62 s on 8 vCPUs (AMD EPYC).", "r²SCAN+rVV10 single point of the bulk crystal in our DFT code, with a search for lower electronic states (2 atoms): 4 s on 16 vCPUs (AMD EPYC).", "rev-vdW-DF2 single point of the bulk crystal in our DFT code, with a search for lower electronic states (2 atoms): 7 s on 16 vCPUs (AMD EPYC).", "RPBE single point of the bulk crystal in our DFT code, with a search for lower electronic states (2 atoms): 3 s on 16 vCPUs (AMD EPYC).", "HSE06-D3(BJ) single point of the bulk crystal in our DFT code, with a search for lower electronic states (2 atoms): 17 s on one H200.", "ωB97M-V single point of the bulk crystal in our DFT code, with a search for lower electronic states (2 atoms): 15 s on one H200."]}